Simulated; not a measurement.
{"material": "amorphous Hf₈₅Zr₉Sc₆ oxynitride with 50% N", "nominal_atomic_percent": {"Hf": 33.0, "N": 30.59, "O": 30.59, "Sc": 2.33, "Zr": 3.49}, "how_its_cells_were_made": "The learned potential PET-MAD-S 1.6 cooled 6 melts of about 99 atoms (starting temperature 4300 to 4500 K) at 95 to 890 K/ps, with its pressure corrected to DFT's, to 45% of their starting temperature, and then to 300 K in a few ps. VASP, in r²SCAN+rVV10 without spin, then relaxed each glass's atoms and volume at 0 K. Springs kept the hot anions from pairing. So fast a quench leaves more disorder than a real glass has, and the composition may really crystallise or unmix.", "cells": 6, "density": {"method": "The volume that VASP's r²SCAN+rVV10 gave after the learned potential's quench.", "known_error": "It was 4% from the measured density (root mean square) in 45 oxide glasses and dense films.", "g_per_cm3": 9.42}, "thermal_conductivity": {"method": "Calculated by the harmonic theory of Allen and Feldman, in r²SCAN+rVV10 without spin, by our plane-wave PAW DFT code. That relaxed each cell's atoms again at its volume, to 0.003 eV/Å, and found its force constants by perturbation theory, at 500 eV and Γ. They were interpolated to 4×4×4 wavevectors, with the long-ranged forces of the Born charges. A mode's diffusivity sums its couplings to the others by the heat flux, and we gave that sum's delta function a Gaussian's standard deviation of 1.1 to 1.2 meV, which is four spacings of the lower half of the modes. The modes have Bose–Einstein statistics, and the structure is frozen at every temperature. Anharmonicity, the long free paths of sound waves, any electrons' heat and a film's interfaces are left out.", "known_error": "It usually reads low, and it failed its check on films. For about 55 bulk oxide glasses at room temperature, it gave a median 0.8 of the measured value, and 0.65 to 1.1 for eight in ten. About a quarter of those were measured as diffusivities, which we multiplied by our own heat capacities. For 19 oxide and nitride films the median was 0.8 too, but that range was 0.5 to 1.6, and it predicted the changes between one laboratory's films no better than assuming none. In–Zn and In–Ga–Zn oxides read 0.45 to 0.75, and no oxide of Hf or Zr could be checked. Other temperatures are nearly unchecked, and the cold values can be much lower still, as Si₃N₄'s was at 100 K.", "numerical_tests": "In tests on three to fourteen oxide cells each, other k-points, a higher cutoff or HSE06 moved the value at 300 K by under 2%. Twice the atoms moved Al₂O₃'s by 2%, and SiO₂'s by −1 ± 8%. VASP's force constants, with our own sum, agreed within 3% in two cells.", "cautions": ["Some of these results are doubtful; see the notes after them."], "at_300_k_w_per_m_k": 0.822, "its_standard_error_over_the_cells": 0.008, "by_cell_at_300_k_w_per_m_k": {"1": 0.84, "2": 0.828, "3": 0.814, "4": 0.787, "5": 0.82, "6": 0.843}, "thermal_diffusivity_at_300_k_mm2_per_s": 0.334, "by_temperature_w_per_m_k": {"100 K": 0.41, "150 K": 0.558, "200 K": 0.674, "250 K": 0.76, "300 K": 0.822, "400 K": 0.901, "500 K": 0.945, "600 K": 0.971}, "notes_on_the_results": {"cautions": ["In cells 3 and 4, the Bragg reflections are near or over our limit for a glass, so there may be some crystalline order."]}}, "minimum_thermal_conductivity": {"method": "Cahill and Pohl's formula, for comparison, with the speeds of sound from Voigt's averages of VASP's r²SCAN+rVV10 elastic constants. For those a learned potential proposed how the ions follow a strain.", "known_error": "For about 75 oxides and nitrides, the value at 300 K was a median 1.0 times the measured one, and 0.7 to 1.6 for eight in ten. Such cells' Young's moduli average about a fifth under the measured ones, so the speeds are probably a tenth low.", "longitudinal_and_transverse_speeds_km_per_s": [4.86, 2.52], "at_300_k_w_per_m_k": 0.91, "at_high_temperature_w_per_m_k": 1.0}, "thermodynamics": {"method": "Our harmonic sums over the same r²SCAN+rVV10 modes of our DFT code, at constant volume.", "known_error": "They weren't checked against measurements. They leave out anharmonicity, expansion, the glass transition and the configurational entropy.", "heat_capacity_j_per_g_k": {"100 K": 0.113, "150 K": 0.165, "200 K": 0.207, "250 K": 0.238, "300 K": 0.261, "400 K": 0.291, "500 K": 0.308, "600 K": 0.318}, "vibrational_entropy_at_300_k_j_per_k_and_mole_of_atoms": 20.6, "zero_point_energy_mev_per_atom": 67.6}, "vibrations": {"method": "Our sums over the same harmonic r²SCAN+rVV10 modes and Allen–Feldman diffusivities of our DFT code, with the cells pooled. A participation ratio is 1 where all atoms share a mode's energy equally.", "known_error": "They weren't checked against measurements. In four cells of various glasses, VASP's wavenumbers agreed within about 5 cm⁻¹ (root mean square). So small a cell describes the lowest band poorly, and overstates a localised mode's participation ratio.", "columns": ["per cent of the modes", "their mean diffusivity in mm²/s", "per cent of the conductivity at 300 K", "their mean participation ratio at Γ", "per cent of the infrared intensity at Γ, by the Born charges of every cell"], "by_wavenumber_per_cm": {"0 to 50": [1.8, 0.828, 6.0, 0.19, 0.1], "50 to 100": [8.7, 0.454, 15.5, 0.24, 0.9], "100 to 150": [11.6, 0.376, 16.7, 0.26, 1.5], "150 to 200": [9.2, 0.348, 12.0, 0.29, 2.6], "200 to 250": [7.7, 0.234, 6.5, 0.3, 5.0], "250 to 300": [5.6, 0.196, 3.8, 0.27, 12.1], "300 to 350": [6.1, 0.29, 5.7, 0.27, 14.7], "350 to 400": [6.1, 0.326, 6.1, 0.29, 13.8], "400 to 450": [6.6, 0.343, 6.4, 0.31, 13.6], "450 to 500": [7.0, 0.331, 6.1, 0.3, 11.2], "500 to 550": [6.8, 0.298, 4.9, 0.29, 7.8], "550 to 600": [5.8, 0.279, 3.5, 0.28, 6.3], "600 to 650": [4.3, 0.268, 2.3, 0.27, 3.5], "650 to 700": [3.7, 0.295, 1.9, 0.25, 2.0], "700 to 750": [3.5, 0.266, 1.5, 0.21, 2.3], "750 to 800": [3.0, 0.19, 0.8, 0.16, 1.3], "800 to 850": [1.9, 0.102, 0.2, 0.08, 1.1], "850 to 900": [0.4, 0.032, 0.0, 0.03, 0.3]}}, "dielectric_response": {"method": "Perturbation theory in r²SCAN+rVV10 by our DFT code, on a shifted 2×2×2 mesh, with the ions' part from the harmonic modes at Γ. One soft mode can dominate that part in a cell, so these are medians over every cell.", "known_error": "These weren't themselves checked against measurements. In 356 oxide cells both constants were a median 2% above those of a method in VASP, whose static constant erred by about 25% against measured oxides. That one was 1.6 to 1.8 times too high for five of nine films with much La or Zr, and only 0.4 to 0.6 of the four highest measured constants, those of Nb₂O₅, SrTa₂O₆, LaLuO₃ and a bismuth borate.", "electronic_dielectric_constant": 6.21, "static_dielectric_constant": 27.7, "mean_born_charges_e": {"Hf": 4.87, "N": -3.37, "O": -2.77, "Sc": 3.95, "Zr": 4.98}}, "notes_on_the_results": {"remarks": ["3 of the 6 melts showed Bragg peaks at first, and ended amorphous only when cooled again, faster."]}, "run_times": ["r²SCAN+rVV10 relaxation, perturbation theory with a field and Allen–Feldman sums in our DFT code, 6 runs (98 to 103 atoms): 784 to 1,008 s each on 16 vCPUs (AMD EPYC)."]}